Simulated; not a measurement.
{"formula": "VPd3Pt2", "space_group": "Cmmm", "property": "Bader charges", "method": {"name": "r²SCAN, with Bader's analysis of the density", "program": "our DFT code", "known_error": "In our tests on over 100 crystals, our DFT code's and VASP's mean charges of an element differed by 0.01 e in the median, and by about 0.3 e at most, in perchlorates, where our DFT code's match a calculation with all the electrons."}, "notes": ["Sites are numbered by element in the order of the structure's list, and are given only where an element's atoms differ by 0.05 e or more.", "A Bader charge is not an oxidation state: in a salt it's usually smaller, and in an alloy it also counts how the atoms share the space.", "Our own script averages the atoms' charges, and gives any maximum of the density on a bond between two like atoms of a non-metal or metalloid to those atoms.", "Electrons between the atoms, as in an electride, count as an atom's unless the density has a maximum there.", "The values leave out spin–orbit coupling.", "The remaining notes are on the crystal's structure and ground state.", "r²SCAN can give a metal moments that are too large, or that the real one lacks, and can choose the wrong order."], "structure": {"cell": {"a": 3.848, "b": 11.725, "c": 3.926}, "sites": [["V", "2a", 0, 0, 0], ["Pd", "2c", 0.5, 0, 0.5], ["Pd", "4j", 0, 0.1653, 0.5], ["Pt", "4i", 0, 0.3415, 0]], "relaxed_in": "r²SCAN", "starting_structure": "a calculated one from the Alexandria database"}, "values": {"mean_charges_e": {"V": 1.37, "Pd": -0.14, "Pt": -0.47}, "charges_of_unlike_sites_e": {"Pd1": -0.22, "Pd2": -0.1}, "mean_basin_volumes_Å3": {"V": 9.5, "Pd": 14.8, "Pt": 17.4}}, "ground_state": {"method": "r²SCAN", "program": "our DFT code", "energy_above_hull_meV_per_atom": 27, "magnetic_order": "ferromagnetic"}, "run_times": {"this_property": ["Our DFT code, r²SCAN single point with Bader charges (6 atoms, 972 k-points, spin-polarised): 2.4 min on 4 vCPUs (AMD EPYC)."]}}